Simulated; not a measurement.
{"series": "On β-Si₃N₄(0001) with 6.0 F and 6.0 NH per nm², MCl₃ hands one Cl to one Si atom, and leaves with one of the surface's halogen atoms", "what_changes": "the central atom M", "about": "These values are gathered from the members' own records, and the series may have further members that aren't given here. A pair of members is compared in the methods that have both. The methods disagree on it if two put it in opposite orders, each by more than any stated margin, and it's otherwise too close to tell if one is within that margin. Signs are counted likewise. A percentage is null where the mean size is within the margin. Agreement between methods doesn't show that they're right.", "quantities": [{"quantity": "the largest rise on the whole way from the reactants to the products, any desorption included, in eV", "methods_and_checks": ["A model of a step in thermal atomic layer etching. Materials and reagents are varied systematically, so this pair needn't be a known or workable etch. A star marks what is bound to the surface. Each gas is the one written molecule, though some would condense or form dimers, as those of Al and Ga do strongly. Plane-wave PAW DFT on slabs in the DFT code, with no zero-point terms. A learned potential proposed the structures, r²SCAN+rVV10 converged them, and any other method is a single point on those. This sort missed our check against the temperatures at which chlorosilanes begin to exchange Cl for F on fluoride powders, which tests only an order. Over 14 cases, the path's highest point over the free reagent in r²SCAN+rVV10 put 16 of 22 like pairs (73%) in the measured order, where the mark was 75% and chance gives 50%. No other reagent or sort of surface was tested. Si(CH₃)₄, which doesn't react, lay above SiCl₄ on 5 of the 5 fluorides that have both values, where the mark was 5 of 6. No single step's measured barrier was found. RPBE has no dispersion term, so can put a state that dispersion binds, as it does a large adsorbed molecule, far too high. The methods' agreement is therefore also counted without it. A value “on a cluster” is a hybrid's on the slab, corrected to the named method on a cluster that is cut from it, and so isn't independent of that hybrid's. A search with twice the effort and another seed led DFT to a highest saddle or a product over 0.1 eV lower in 8 of 28 repeated cases (by up to 1.19 eV), and to another sort of outcome in 3. On bare oxides alone, it found a lower one in 4 of 7. "], "members": [{"member": "Al", "note": "F* + AlCl₃ → Cl* + AlFCl₂. Al goes to a terminal F of the same Si atom. In r²SCAN+rVV10 this path's own products lie 0.5 eV above the saddle. No path was converged up to one of its minima, so a higher saddle may lie there. Only a part of the step has a saddle, so this path may rise further. Its own record lists a doubt.", "r²SCAN+rVV10": 1.47, "CCSD(T) on a cluster": 1.42, "HSE06-D3(BJ)": 1.46, "ωB97M-V": 1.44}, {"member": "B", "note": "F* + BCl₃ → Cl* + BFCl₂. B goes to a terminal F of the same Si atom. Its own record lists a doubt.", "r²SCAN+rVV10": 1.57, "CCSD(T) on a cluster": 1.71, "HSE06-D3(BJ)": 1.58, "rev-vdW-DF2": 1.51, "RPBE": 2.22, "ωB97M-V": 1.55}]}, {"quantity": "the adsorption energy, in eV", "methods_and_checks": ["A model of a step in thermal atomic layer etching. Materials and reagents are varied systematically, so this pair needn't be a known or workable etch. A star marks what is bound to the surface. Each gas is the one written molecule, though some would condense or form dimers, as those of Al and Ga do strongly. Plane-wave PAW DFT on slabs in the DFT code, with no zero-point terms. A learned potential proposed the structures, r²SCAN+rVV10 converged them, and any other method is a single point on those. This sort missed our check against the temperatures at which chlorosilanes begin to exchange Cl for F on fluoride powders, which tests only an order. Over 14 cases, the path's highest point over the free reagent in r²SCAN+rVV10 put 16 of 22 like pairs (73%) in the measured order, where the mark was 75% and chance gives 50%. No other reagent or sort of surface was tested. Si(CH₃)₄, which doesn't react, lay above SiCl₄ on 5 of the 5 fluorides that have both values, where the mark was 5 of 6. No single step's measured barrier was found. RPBE has no dispersion term, so can put a state that dispersion binds, as it does a large adsorbed molecule, far too high. The methods' agreement is therefore also counted without it. A value “on a cluster” is a hybrid's on the slab, corrected to the named method on a cluster that is cut from it, and so isn't independent of that hybrid's. A search with twice the effort and another seed led DFT to a highest saddle or a product over 0.1 eV lower in 8 of 28 repeated cases (by up to 1.19 eV), and to another sort of outcome in 3. On bare oxides alone, it found a lower one in 4 of 7. "], "members": [{"member": "Al", "note": "F* + AlCl₃ → Cl* + AlFCl₂. The gas is bound as an adduct, by its Al to the surface's F. Its own record lists a doubt.", "r²SCAN+rVV10": -1.05, "CCSD(T) on a cluster": -1.04, "HSE06-D3(BJ)": -1.13, "rev-vdW-DF2": -0.86, "RPBE": -0.07, "ωB97M-V": -1.06}, {"member": "B", "note": "F* + BCl₃ → Cl* + BFCl₂. Its own record lists a doubt.", "r²SCAN+rVV10": -0.39, "CCSD(T) on a cluster": -0.4, "HSE06-D3(BJ)": -0.42, "rev-vdW-DF2": -0.31, "RPBE": 0.21, "ωB97M-V": -0.41}], "agreement": {"margin": 0.03, "all methods but CCSD(T) on a cluster and RPBE": {"on_each_member's_sign": {"agree": 2, "disagree": 0}, "on_each_pair's_order": {"agree": 1, "disagree": 0}}, "all methods": {"on_each_member's_sign": {"agree": 1, "disagree": 1}, "on_each_pair's_order": {"agree": 1, "disagree": 0}}, "HSE06-D3(BJ) against r²SCAN+rVV10": {"on_each_member's_sign": {"agree": 2, "disagree": 0}, "on_each_pair's_order": {"agree": 1, "disagree": 0}, "mean_difference": -0.055, "mean_absolute_difference_as_percent_of_the_mean_size": 7.6, "mean_absolute_difference_in_changes_between_members_as_percent_of_their_mean_size": 7.6}, "rev-vdW-DF2 against r²SCAN+rVV10": {"on_each_member's_sign": {"agree": 2, "disagree": 0}, "on_each_pair's_order": {"agree": 1, "disagree": 0}, "mean_difference": 0.135, "mean_absolute_difference_as_percent_of_the_mean_size": 18.8, "mean_absolute_difference_in_changes_between_members_as_percent_of_their_mean_size": 16.7}, "ωB97M-V against r²SCAN+rVV10": {"on_each_member's_sign": {"agree": 2, "disagree": 0}, "on_each_pair's_order": {"agree": 1, "disagree": 0}, "mean_difference": -0.015, "mean_absolute_difference_as_percent_of_the_mean_size": 2.1, "mean_absolute_difference_in_changes_between_members_as_percent_of_their_mean_size": 1.5}, "CCSD(T) on a cluster against r²SCAN+rVV10": {"on_each_member's_sign": {"agree": 2, "disagree": 0}, "on_each_pair's_order": {"agree": 1, "disagree": 0}, "mean_difference": 0.0, "mean_absolute_difference_as_percent_of_the_mean_size": 1.4, "mean_absolute_difference_in_changes_between_members_as_percent_of_their_mean_size": 3.0}, "RPBE against r²SCAN+rVV10": {"on_each_member's_sign": {"agree": 1, "disagree": 1}, "on_each_pair's_order": {"agree": 1, "disagree": 0}, "mean_difference": 0.79, "mean_absolute_difference_as_percent_of_the_mean_size": 109.7, "mean_absolute_difference_in_changes_between_members_as_percent_of_their_mean_size": 57.6}}}, {"quantity": "the reaction energy, in eV", "methods_and_checks": ["A model of a step in thermal atomic layer etching. Materials and reagents are varied systematically, so this pair needn't be a known or workable etch. A star marks what is bound to the surface. Each gas is the one written molecule, though some would condense or form dimers, as those of Al and Ga do strongly. Plane-wave PAW DFT on slabs in the DFT code, with no zero-point terms. A learned potential proposed the structures, r²SCAN+rVV10 converged them, and any other method is a single point on those. This sort missed our check against the temperatures at which chlorosilanes begin to exchange Cl for F on fluoride powders, which tests only an order. Over 14 cases, the path's highest point over the free reagent in r²SCAN+rVV10 put 16 of 22 like pairs (73%) in the measured order, where the mark was 75% and chance gives 50%. No other reagent or sort of surface was tested. Si(CH₃)₄, which doesn't react, lay above SiCl₄ on 5 of the 5 fluorides that have both values, where the mark was 5 of 6. No single step's measured barrier was found. RPBE has no dispersion term, so can put a state that dispersion binds, as it does a large adsorbed molecule, far too high. The methods' agreement is therefore also counted without it. A value “on a cluster” is a hybrid's on the slab, corrected to the named method on a cluster that is cut from it, and so isn't independent of that hybrid's. A search with twice the effort and another seed led DFT to a highest saddle or a product over 0.1 eV lower in 8 of 28 repeated cases (by up to 1.19 eV), and to another sort of outcome in 3. On bare oxides alone, it found a lower one in 4 of 7. "], "members": [{"member": "Al", "note": "F* + AlCl₃ → Cl* + AlFCl₂. Its own record lists a doubt.", "r²SCAN+rVV10": 0.42, "CCSD(T) on a cluster": 0.38, "HSE06-D3(BJ)": 0.32, "rev-vdW-DF2": 0.34, "RPBE": 0.48, "ωB97M-V": 0.38}, {"member": "B", "note": "F* + BCl₃ → Cl* + BFCl₂. Its own record lists a doubt.", "r²SCAN+rVV10": 0.05, "CCSD(T) on a cluster": 0.05, "HSE06-D3(BJ)": -0.06, "rev-vdW-DF2": 0.03, "RPBE": 0.16, "ωB97M-V": -0.01}], "agreement": {"margin": 0.03, "all methods but CCSD(T) on a cluster and RPBE": {"on_each_member's_sign": {"agree": 1, "disagree": 1}, "on_each_pair's_order": {"agree": 1, "disagree": 0}}, "all methods": {"on_each_member's_sign": {"agree": 1, "disagree": 1}, "on_each_pair's_order": {"agree": 1, "disagree": 0}}, "HSE06-D3(BJ) against r²SCAN+rVV10": {"on_each_member's_sign": {"agree": 1, "disagree": 1}, "on_each_pair's_order": {"agree": 1, "disagree": 0}, "mean_difference": -0.105, "mean_absolute_difference_as_percent_of_the_mean_size": 44.7, "mean_absolute_difference_in_changes_between_members_as_percent_of_their_mean_size": 2.7}, "rev-vdW-DF2 against r²SCAN+rVV10": {"on_each_member's_sign": {"agree": 1, "disagree": 0, "too_close_to_tell": 1}, "on_each_pair's_order": {"agree": 1, "disagree": 0}, "mean_difference": -0.05, "mean_absolute_difference_as_percent_of_the_mean_size": 21.3, "mean_absolute_difference_in_changes_between_members_as_percent_of_their_mean_size": 16.2}, "ωB97M-V against r²SCAN+rVV10": {"on_each_member's_sign": {"agree": 1, "disagree": 0, "too_close_to_tell": 1}, "on_each_pair's_order": {"agree": 1, "disagree": 0}, "mean_difference": -0.05, "mean_absolute_difference_as_percent_of_the_mean_size": 21.3, "mean_absolute_difference_in_changes_between_members_as_percent_of_their_mean_size": 5.4}, "CCSD(T) on a cluster against r²SCAN+rVV10": {"on_each_member's_sign": {"agree": 2, "disagree": 0}, "on_each_pair's_order": {"agree": 1, "disagree": 0}, "mean_difference": -0.02, "mean_absolute_difference_as_percent_of_the_mean_size": 8.5, "mean_absolute_difference_in_changes_between_members_as_percent_of_their_mean_size": 10.8}, "RPBE against r²SCAN+rVV10": {"on_each_member's_sign": {"agree": 2, "disagree": 0}, "on_each_pair's_order": {"agree": 1, "disagree": 0}, "mean_difference": 0.085, "mean_absolute_difference_as_percent_of_the_mean_size": 36.2, "mean_absolute_difference_in_changes_between_members_as_percent_of_their_mean_size": 13.5}}}]}